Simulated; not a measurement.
{"formula": "BiNi2BP2O10", "space_group": "P2_1/m", "property": "orbital make-up of the electronic states", "method": {"name": "r²SCAN+U (U = 2.4 eV on Ni), with Löwdin's projections of the states", "program": "our DFT code", "known_error": "In our tests on eleven compounds of Cr to Ni, VASP's U, which acts on other orbitals than our DFT code's, gave the d states 1 to 9 points more of the valence edge, in one made the lowest empty state another band's, and moved the d states' centre up by up to 0.4 eV and the anion's p down by up to 0.6 in the five where those were compared, while another choice of orbitals often changes a share by 10 to 60% of itself."}, "notes": ["Our DFT code projects the states on free atoms' orbitals, made orthogonal by Löwdin's method, and our own script averages over energy, so counts and shares are approximate.", "A shell's centre is the mean energy of the middle 80% of its filled states, over all its element's atoms, and its marks are the means around their 10% and 90% points. Its count includes its share of the bonds, so a formally empty shell has one too.", "What a shell has below the lowest energy that is counted, as in the 2s bands of N, O and F, is left out, so its count can be short.", "Energies are from the valence-band top, and states are counted down to −12 eV, or −17 for Bi 6s. A shell may have gaps between its marks, so its centre is a mean and needn't be a level. Weight in a distant band can pull a mark far out, and the centre too.", "The U lowers the filled states of the shell that it acts on and raises the empty ones, so these figures depend on its size.", "The shares of the highest filled and the lowest empty state are means over any states that are degenerate with them. Those within 0.3 eV can differ, since a flatter band nearby can outweigh that state.", "The rest of the states lies in shells that aren't named, such as most elements' outer s, or in no orbital, as between the atoms. Most metals' empty p shells aren't projected on, so their neighbours' counts and shares take in part of that weight.", "These states are calculated without spin–orbit coupling, which would split Bi 6p.", "The remaining notes are on the crystal's structure and ground state.", "In our tests on oxides of divalent Mn or Ni, the gap in r²SCAN with a U was mostly too narrow, by up to 1.8 eV.", "r²SCAN+U can choose the wrong magnetic order, or give one to a crystal that really has none."], "structure": {"cell": {"a": 5.052, "b": 11.262, "c": 6.335, "beta": 107.1}, "sites": [["Bi", "2e", 0.2489, 0.25, 0.0566], ["Ni", "4f", 0.1509, 0.6058, 0.6648], ["B", "2e", 0.4377, 0.25, 0.512], ["P", "4f", 0.2937, 0.5645, 0.2144], ["O", "2e", 0.1513, 0.25, 0.3639], ["O", "2e", 0.6258, 0.25, 0.3743], ["O", "4f", 0.0833, 0.5492, 0.3451], ["O", "4f", 0.1463, 0.6253, 0.9922], ["O", "4f", 0.4303, 0.0518, 0.1815], ["O", "4f", 0.4658, 0.1446, 0.6542]], "relaxed_in": "r²SCAN+U (U = 2.4 eV on Ni)", "starting_structure": "a measured one from the Crystallography Open Database"}, "values": {"filled_shells": {"Bi 6s": {"electrons_per_atom": 1.8, "centre_eV": -8.05, "lower_mark_eV": -10.3, "upper_mark_eV": -1.6}, "Bi 6p": {"electrons_per_atom": 1.3, "centre_eV": -3.77, "lower_mark_eV": -6.8, "upper_mark_eV": -1.1}, "Ni 3d": {"electrons_per_atom": 8.2, "centre_eV": -2.3, "lower_mark_eV": -4.9, "upper_mark_eV": -0.7}, "B 2p": {"electrons_per_atom": 1.0, "centre_eV": -6.13, "lower_mark_eV": -9.1, "upper_mark_eV": -3.0}, "P 3p": {"electrons_per_atom": 1.1, "centre_eV": -5.61, "lower_mark_eV": -7.8, "upper_mark_eV": -2.6}, "O 2p": {"electrons_per_atom": 5.1, "centre_eV": -3.24, "lower_mark_eV": -7.2, "upper_mark_eV": -0.7}}, "shares_within_0.3_eV_of_the_valence_band_top_percent": {"O 2p": 74, "Ni 3d": 21, "Bi 6s": 1, "Bi 6p": 1, "the rest": 2}, "shares_within_0.3_eV_of_the_conduction_band_bottom_percent": {"Ni 3d": 86, "O 2p": 7, "Bi 6p": 2, "P 3p": 1, "the rest": 4}, "shares_of_the_highest_filled_state_percent": {"O 2p": 77, "Ni 3d": 20, "the rest": 2}, "shares_of_the_lowest_empty_state_percent": {"Ni 3d": 86, "O 2p": 5, "Bi 6p": 3, "P 3p": 1, "the rest": 5}}, "ground_state": {"method": "r²SCAN+U", "program": "our DFT code", "energy_above_hull_meV_per_atom": 0, "magnetic_order": "antiferromagnetic"}, "run_times": {"this_property": ["Our DFT code, r²SCAN+U single point with density of states (32 atoms, 60 k-points, 540-point k-mesh for the density of states, spin-polarised): 4.7 min on 16 vCPUs (AMD EPYC)."]}}